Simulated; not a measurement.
{"step": "SiH2I2* → SiHI2* + H*", "covered_by": "Si*, 25 in the cell, or 15.8 a nm²", "face": "PtSi(011)", "about": "Part of a network of reactions for the thermal atomic layer deposition of PtSi on itself. The slab was cut from the crystal at rev-vdW-DF2's lattice (a = 5.657, b = 3.626, c = 5.967 Å), and is 8.2 Å thick, with its lowest 50% of atoms held and Si outermost. In rev-vdW-DF2 it had the lowest surface energy of 37 endings of 9 low-index faces that aren't polar, each in its smallest cell, at chemical potentials midway between those of the film's equilibria with its two neighbouring solids. In rev-vdW-DF2's tests of this slab with Cl, CO and an adatom, a finer k-mesh than the energies' moved an energy of adsorption by up to 0.02 eV (1.4%), and more held layers by 0.11 eV (9.7%), where the percentages are of those energies' mean size.", "method": "Plane-wave PAW DFT in our DFT code. rev-vdW-DF2 made the structures and vibrations, from starts that learned potentials proposed, and r²SCAN+rVV10, optB88-vdW and RPBE are single points on those structures. optB88-vdW is close kin to rev-vdW-DF2, so their agreement shows little. RPBE has no dispersion, so it binds large fragments too weakly, to the slab and to each other. A star marks what is adsorbed. Energies are electronic, with no zero-point energy unless they say so. PET-MAD ran with D3 dispersion. The slab is Pt48Si48, with its lowest 48 atoms held, in a cell of 1.58 nm² by 27.5 Å, with a dipole correction. Its k-mesh is 2×2 shifted for structures and 2×2 shifted for energies, which are extrapolated from a Gaussian smearing of 0.2 eV. Each energy had a search for lower electronic states. rev-vdW-DF2's also tested for a magnet, and the other methods have spin only where it found one. In a bond or a structure the slab's atoms are marked (s) and the layer's (l), and z is from the slab's highest atom under the layer alone. Atoms count as bonded within 1.22 times the sum of their covalent radii plus 0.1 Å, and hollows of different stacking aren't told apart. Wavenumbers are with the slab held still, so by the reduced mass the stretch of a bond to one of its atoms is too low, by up to about half where that atom is much the lighter. The layer is held still too, so the stretch of a heavy atom's bond to one of its light atoms can be several times too low. The layer serves as the surface. Its atoms stay near their places in the lowest arrangement found in which all touch the slab, and none of the slab's moves by over about 1.8 Å. Each energy is taken against that layer alone. Whatever the equation names is added to the whole layer. Whether such a layer would form, or last at a process's temperature, isn't tested here. Each reactant and product is at its lowest found, in a cell of its own with the whole layer. But SiH2I2* was sought by landing the free molecule, so a lower form may lie behind a barrier. A path may pass through such a form, and the values still count from the given one.", "the_layer_alone_in_rev-vdW-DF2": {"copies_by_their_bonds": {"Si to 1 Pt and 1 Si": 13, "Si to 1 Si": 7, "Si to 1 Pt and 2 Si": 2, "Si to 2 Pt and 1 Si": 2, "no bond to the slab": 1}, "contacts_of_bonding_length_between_copies": {"Si–Si": 39}, "it_rebuilds_the_face": "It moves atoms of the slab by up to about 0.8 Å."}, "search": "The learned potential PET-MAD began 18 scans and 40 guesses with the bonds half made, and refined the lowest. DFT tried 3 of its lowest paths, and a lower one may exist. Moves between sites are taken to be faster than the step.", "known_errors": ["Against 15 barriers of small molecules on Ru, Rh, Ir and NiAl, derived from measurements (three are those of functionals that match molecular beams, one of them RPBE), the mean absolute error was 0.41 eV (46% of the mean size) in rev-vdW-DF2, 0.50 (55%) in r²SCAN+rVV10, 0.35 (39%) in optB88-vdW and 0.16 (18%) in RPBE. On average rev-vdW-DF2 put the 7 from the gas 0.56 eV (77%) too low, the 5 splittings on the surface 0.29 eV (31%) too low and the 3 recombinations 0.28 eV (22%) too high. In rev-vdW-DF2, 29 differences between them of over 0.2 eV (0.87 on average) were 58% off, and 86% had the right sign. So rev-vdW-DF2 missed our pass mark (0.2 eV and 25%, with differences under 50% off and 85% right in sign). RPBE met it. Trends between faces are barely tested. No measured case had a halogen, a precursor or a large ligand, or was on Mo or a silicide.", "That check is of clean faces. Among spectators only two values were checked, water's binding among O on Ru and CO's barrier to burning among O on Rh (with 0.44 of a layer, against the measured 0.5), and the mean absolute error was 0.18 eV (20% of the mean size) in rev-vdW-DF2, 0.33 (37%) in r²SCAN+rVV10, 0.18 (21%) in optB88-vdW and 0.27 (30%) in RPBE. These are too few for a pass.", "A lower arrangement may exist. A fragment that is no step's reactant has seldom had such a start.", "Of 161 random states and tops on covered faces, a search twice as long from another seed found one lower by over 0.1 eV for 29 (18%), by 1.12 eV at most, and only a higher one for 25. It found one for 1 of the 2 that had none.", "In 14 random cases with no spin in the narrower cells, VASP's r²SCAN+rVV10 gave the saddles' heights over their two ends within 0.008 eV of this program's on average (1.0% of their mean size), and 0.04 eV at worst."], "outcome": "The top is a saddle that was converged on DFT's forces, with a negative curvature along its mode. DFT relaxations from its two sides gave the structures before and after it. Those could stop at 0.05 eV/Å, so either may be a shelf and no true minimum.", "top_above_the_reactants_eV": {"covered": {"rev-vdW-DF2": 0.48, "r²SCAN+rVV10": 0.52, "optB88-vdW": 0.54, "RPBE": 0.56, "range": "0.08 eV, 15% of their mean size (0.06 eV without RPBE)"}, "clean": {"rev-vdW-DF2": 0.34, "r²SCAN+rVV10": 0.34, "optB88-vdW": 0.46, "RPBE": 0.47}}, "top_above_the_free_molecule_eV": {"covered": {"rev-vdW-DF2": -0.15, "r²SCAN+rVV10": -0.11, "optB88-vdW": -0.19, "RPBE": 0.84, "range": "1.03 eV, 319% of their mean size (0.08 eV without RPBE)", "signs": "differ, but only by RPBE's"}, "clean": {"rev-vdW-DF2": -0.24, "r²SCAN+rVV10": -0.3, "optB88-vdW": -0.21, "RPBE": 0.76}}, "top_above_the_products_eV": {"covered": {"rev-vdW-DF2": 1.74, "r²SCAN+rVV10": 1.75, "optB88-vdW": 1.98, "RPBE": 1.66, "range": "0.32 eV, 18% of their mean size (0.24 eV without RPBE)"}, "clean": {"rev-vdW-DF2": 1.71, "r²SCAN+rVV10": 1.97, "optB88-vdW": 1.78, "RPBE": 1.98}}, "reaction_energy_eV": {"covered": {"rev-vdW-DF2": -1.26, "r²SCAN+rVV10": -1.23, "optB88-vdW": -1.44, "RPBE": -1.1, "range": "0.34 eV, 27% of their mean size (0.21 eV without RPBE)", "signs": "agree"}, "clean": {"rev-vdW-DF2": -1.37, "r²SCAN+rVV10": -1.63, "optB88-vdW": -1.33, "RPBE": -1.51}}, "rise_of_the_top_from_the_clean_face_eV": {"rev-vdW-DF2": 0.1, "r²SCAN+rVV10": 0.19, "optB88-vdW": 0.02, "RPBE": 0.07, "range": "0.17 eV, of values near zero (0.17 eV without RPBE)", "signs": "too near zero to tell"}, "rates": {"about": "By transition-state theory, at kT/h over the highest in free energy of the top and the two sides, with no tunnelling, diffusion or count of equivalent paths. Where two fragments meet, a constant is per site, and is to be multiplied by both coverages. The adsorbate's atoms vibrate harmonically on a rigid slab, with imaginary modes and those under 50 cm⁻¹ raised to that, which understates the entropy of what is loosely bound. They leave out the layer's own vibrations and the entropy of its arrangements.", "°C": [200, 300, 400], "forward": {"rev-vdW-DF2_zero_point_change_to_the_top_eV": -0.1, "rev-vdW-DF2_prefactor_over_the_top_at_300_°C_per_s": "2.4e+12", "log10_rate_constant_per_s": {"rev-vdW-DF2": [8.3, 9.0, 9.6], "r²SCAN+rVV10": [7.9, 8.7, 9.3], "optB88-vdW": [7.6, 8.5, 9.1], "RPBE": [7.5, 8.3, 9.0], "range": [0.8, 0.7, 0.6], "range_without_RPBE": [0.7, 0.5, 0.5]}}, "backward": {"rev-vdW-DF2_zero_point_change_to_the_top_eV": -0.09, "rev-vdW-DF2_prefactor_over_the_top_at_300_°C_per_s": "8.0e+12", "log10_rate_constant_per_s": {"rev-vdW-DF2": [-4.7, -1.6, 0.6], "r²SCAN+rVV10": [-4.8, -1.7, 0.5], "optB88-vdW": [-7.3, -3.8, -1.3], "RPBE": [-3.9, -0.9, 1.2], "range": [3.4, 2.9, 2.5], "range_without_RPBE": [2.6, 2.2, 1.9]}}, "from_the_gas": {"about": "Of an ideal gas that is trapped at every collision, and then either leaves or takes this step, on 15 sites a nm².", "collisions_per_site_and_s_at_10_Pa": [4800.0, 4400.0, 4000.0], "log10_chance_per_collision": {"rev-vdW-DF2": [-2.4, -2.6, -2.7], "r²SCAN+rVV10": [-2.8, -3.0, -3.0], "optB88-vdW": [-1.9, -2.2, -2.4], "RPBE": [-12.8, -11.2, -10.1], "range": [10.9, 9.0, 7.7], "range_without_RPBE": [0.9, 0.8, 0.6]}}}, "in_rev-vdW-DF2": {"apart": {"SiH2I2*": "no bond to the slab", "H*": "H to 1 Si", "SiHI2*": "Si to 1 Si"}, "along_the_path": {"before": {"eV_against_the_top_on_the_structures_mesh": -0.39, "parting_Si2–H3_Å": 1.49, "bonded": "no bond to the slab"}, "top": {"eV_against_the_top_on_the_structures_mesh": 0.0, "parting_Si2–H3_Å": 1.68, "bonded": "Si to 1 Si; H to 1 Si"}, "after": {"eV_against_the_top_on_the_structures_mesh": -0.99, "parting_Si2–H3_Å": 3.19, "bonded": "Si to 1 Si; H to 1 Si"}}, "at_the_top": {"bonds_to_the_slab_Å": {"Si2–Si(l)": [2.63], "H3–Si(l)": [1.84]}, "own_bonds_Å": {"I1–Si2": 2.51, "Si2–H3": 1.68, "Si2–H4": 1.5, "Si2–I5": 2.55}, "bader_charge_e": -0.34, "bader_charges_e": {"I1": -0.47, "Si2": 1.62, "H3": -0.44, "H4": -0.61, "I5": -0.44}, "work_function_eV": {"the_layer_alone": 4.58, "with_it": 4.79}, "wavenumbers_cm-1": "190i 14 23 27 39 52 87 263 325 456 552 680 805 995 2068", "structure_Å": "I1 0.00 0.00 5.05; Si2 -0.71 2.36 4.58; H3 0.36 2.98 3.43; H4 -0.12 3.08 5.76; I5 -3.16 2.89 5.05; Si(l) -1.55 1.79 2.15; Si(l) 1.39 3.46 1.99"}}, "notes": ["SiH2I2* is bound differently on the clean face (I to 1 Si), so the two faces' values are of unlike states.", "SiH2I2* is taken as it lands from the gas, with no full bond from its Si to the slab. A form with one may be much lower, and may be the one in which it lands on another face.", "The two faces' tops are bound in unlike ways, so their difference includes a change of path.", "In RPBE the reactant lies above the free molecule at this structure, so barriers and rates from that state mean little there."], "doubts": ["Some of these results are doubtful; see the notes after them."], "notes_on_the_results": {"doubts": ["H* moves distant atoms of the slab or the layer by up to 0.87 Å, so its energy may include a change of the face itself.", "In rev-vdW-DF2 1 of 5 starts of H* didn't stay as they were. The lowest of those moved an atom of the surface by 1.7 Å, 0.22 eV below the given state, which may be short-lived.", "SiHI2* moves distant atoms of the slab or the layer by up to 0.43 Å, so its energy may include a change of the face itself."]}, "run_times": ["a search for a fragment's layers with the learned potential PET-MAD (124 atoms): 2,722 s on 16 vCPUs (AMD EPYC).", "anneals by molecular dynamics, and relaxations with a learned potential, and not DFT (121 atoms): 119 s on one shared H100.", "relaxations with a learned potential, and not DFT (121 atoms): 1 s on one shared H100.", "rev-vdW-DF2 relaxation of a slab in our DFT code, 4 runs (121 atoms): 138 to 180 s each on 16 vCPUs (AMD EPYC).", "rev-vdW-DF2 single point on a slab in our DFT code, with a search for lower electronic states, 4 runs (121 to 126 atoms): 43 to 648 s each on 16 vCPUs (AMD EPYC, Intel Xeon).", "a search for a fragment's poses with the learned potential PET-MAD (126 atoms): 736 s on 16 vCPUs (Intel Xeon).", "a search for a step's saddles with the learned potential PET-MAD (126 atoms): 4,651 s on 16 vCPUs (Intel Xeon).", "rev-vdW-DF2 search for a saddle and its ends in our DFT code, with the learned potential PET-MAD choosing the steps (126 atoms): 3,140 s on 16 vCPUs (Intel Xeon).", "r²SCAN+rVV10 single point on a slab in our DFT code, with a search for lower electronic states, 2 runs (121 to 126 atoms): 191 to 398 s each on 16 vCPUs (AMD EPYC, Intel Xeon).", "optB88-vdW single point on a slab in our DFT code, with a search for lower electronic states, 2 runs (121 to 126 atoms): 41 to 121 s each on 16 vCPUs (AMD EPYC, Intel Xeon).", "RPBE single point on a slab in our DFT code, with a search for lower electronic states, 2 runs (121 to 126 atoms): 62 to 99 s each on 16 vCPUs (Intel Xeon).", "rev-vdW-DF2 force constants of an adsorbate by finite differences in our DFT code (126 atoms): 1,125 s on 16 vCPUs (Intel Xeon)."]}